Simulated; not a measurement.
{"formula": "MnRuZn2", "space_group": "I4/mmm", "property": "Bader charges", "method": {"name": "r²SCAN, with Bader's analysis of the density", "program": "our DFT code", "known_error": "In our tests on over 100 crystals, our DFT code's and VASP's mean charges of an element differed by 0.01 e in the median, and by about 0.3 e at most, in perchlorates, where our DFT code's match a calculation with all the electrons."}, "notes": ["A Bader charge is not an oxidation state: in a salt it's usually smaller, and in an alloy it also counts how the atoms share the space.", "Our own script averages the atoms' charges, and gives any maximum of the density on a bond between two like atoms of a non-metal or metalloid to those atoms.", "Electrons between the atoms, as in an electride, count as an atom's unless the density has a maximum there.", "The remaining notes are on the crystal's structure and ground state.", "r²SCAN can give a metal moments that are too large, or that the real one lacks, and can choose the wrong order."], "caution": "The crystal's structure or ground state is in some doubt; see the notes after the results.", "values": {"mean_charges_e": {"Mn": 0.64, "Ru": -0.72, "Zn": 0.04}, "mean_basin_volumes_Å3": {"Mn": 11.4, "Ru": 18.0, "Zn": 12.6}}, "structure": {"cell": {"a": 3.787, "c": 7.623}, "sites": [["Mn", "2a", 0, 0, 0], ["Ru", "2b", 0, 0, 0.5], ["Zn", "4d", 0, 0.5, 0.25]], "relaxed_in": "r²SCAN", "starting_structure": "a calculated one from the Alexandria database"}, "ground_state": {"method": "r²SCAN", "program": "our DFT code", "energy_above_hull_meV_per_atom": 0, "magnetic_order": "ferromagnetic"}, "notes_on_the_results": {"notes": ["The remaining notes are on the crystal's structure and ground state.", "The ground state leaves out spin–orbit coupling, which is strong on Ru, and can change or remove the moments, and with them the order and any gap."]}, "run_times": {"this_property": ["Our DFT code, r²SCAN single point with Bader charges (4 atoms, 3,888 k-points, spin-polarised): 62 s on 4 vCPUs (AMD EPYC)."]}}